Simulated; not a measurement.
{"formula": "Sr3LaMn4O12", "space_group": "P-42m", "property": "magnetocrystalline anisotropy and orbital moments", "method": {"name": "r²SCAN with spin–orbit coupling, by second variation with a local stand-in for r²SCAN's exchange–correlation kernel in the spins' response", "program": "dft", "known_error": "On 20 ferromagnetic metals in our tests, given their measured structures and orders, it had the measured easy direction for 15 and the anisotropy constant within a factor of two for 10, but another order can reverse its sign."}, "notes": ["These values belong to the calculated collinear order, which may well not be the real one, and another order would have others.", "The finest k-mesh has 1,960 points, with 129 empty bands and a smearing of 0.1 eV.", "An element's sites are numbered as they come in the structure.", "The remaining notes are on the crystal's structure and ground state.", "r²SCAN+U can choose the wrong magnetic order, or give one to a crystal that really has none."], "caution": "The crystal's structure or ground state is in some doubt; see the notes after the results.", "structure": {"cell": {"a": 5.404, "c": 7.729}, "sites": [["Sr", "1a", 0, 0, 0], ["Sr", "1b", 0.5, 0.5, 0.5], ["Sr", "1c", 0, 0, 0.5], ["La", "1d", 0.5, 0.5, 0], ["Mn", "4m", 0, 0.5, 0.2518], ["O", "2e", 0.5, 0, 0], ["O", "2f", 0.5, 0, 0.5], ["O", "4n", 0.2306, 0.2306, 0.2464], ["O", "4n", 0.2757, 0.2757, 0.7563]], "relaxed_in": "r²SCAN+U (U = 1.7 eV on Mn)", "starting_structure": "a calculated one from the Alexandria database"}, "values": {"anisotropy_constant_MJ_per_m3": null}, "ground_state": {"method": "r²SCAN+U", "program": "dft", "energy_above_hull_meV_per_atom": 10, "magnetic_order": "ferromagnetic", "kind_of_order_is_decided_in_this_method": false}, "notes_on_the_results": {"notes": ["None of the figures below is given as a value, since it is an oxide or a halide that comes out as a metal, which is often false and then spoils the anisotropy.", "Spin–orbit coupling is added to the collinear state by second variation. In r²SCAN the spin moments within atomic spheres are Mn 2.74, O2 0.05, O3 0.04, O4 0.03 μB. This calculation leaves out the U, so its moments and gap differ from the ground state's. The net spin moment gives μ₀M = 0.67 T.", "The easy axis comes out as c. Spins at right angles to it, along a, cost 0.0288 meV per magnetic atom more, so K = 0.082 MJ/m³, to within about 0.007 from the k-points and their smearing.", "Orbital moments within atomic spheres, in second variation, with the spins along c and then along a, and positive where parallel to the atom's spin: Mn −0.018 and −0.017; O1 −0.001 and 0.002; O2 0.000 and 0.003; O3 0.003 and 0.001; O4 0.002 and 0.001 μB.", "The remaining notes are on the crystal's structure and ground state.", "The magnetic order is undecided, since the lowest states are too close to rank with confidence.", "The crystal comes out as a metal with its U, which suits insulators: a U favours moments, and an order of charges or orbitals that would open a gap can be missed."]}, "run_times": {"this_property": ["r²SCAN single point with force-theorem magnetic anisotropy, 2 runs (20 atoms, 245 k-points, spin-polarised): 84 s and 5.2 min (1,960-point k-mesh for the non-self-consistent bands) on 16 vCPUs (AMD EPYC).", "pymatgen, Ewald sums of magnetic dipoles: 1 s on 4 vCPUs (AMD EPYC).", "Together these used 1.7 vCPU-hours."]}}